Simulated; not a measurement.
{"formula": "Pr3Ga3Ge2O10S3", "space_group": "P-62c", "property": "the gap and the moments in a hybrid functional", "method": {"name": "a hybrid functional, starting from the crystal as relaxed in r²SCAN", "program": "dft", "settings": {"hybrid": "r2SCANh"}, "run_in": "r²SCANh", "as_run": ["The DFT code calculated the crystal as relaxed in r²SCAN, with no atom moved, in r²SCANh, which has 10% exact exchange at every range, with the rest of exchange and correlation from r²SCAN."], "in_general": "Bands and any moments are made self-consistent in the hybrid from the ground state's magnetic order, with atoms held and without spin–orbit coupling. The less a crystal screens, the more exact exchange it needs. In our tests against 125 nonmagnetic solids' measured gaps, HSE06 was mostly nearer where PBE0 gave under 5 eV, which averaged 0.5 too wide. PBE0 was nearer above. Beyond 6.5 eV both fell short. The DFT code gives the levels and the moments, and our own scripts find the band edges among them.", "caveats": ["The 4f electrons of Pr are held in the core, so these bands lack their levels, some of which may really lie inside a gap.", "The starting structure is from Yan et al., Dalton Transactions, 2025, doi:10.1039/d5dt01100k, with one misprinted coordinate corrected.", "Our PAW files hold the 4f electrons of Pr in the core, as those of a trivalent ion, so its 4f moments and levels are left out unless a method treats that shell by name."]}, "notes": ["The DFT code calculated the crystal as relaxed in r²SCAN, with no atom moved, in r²SCANh, which has 10% exact exchange at every range, with the rest of exchange and correlation from r²SCAN.", "The 4f electrons of Pr are held in the core, so these bands lack their levels, some of which may really lie inside a gap."], "structure": {"cell": {"a": 10.102, "c": 7.416}, "sites": [["Pr", "6h", 0.0299, 0.3851, 0.25], ["Ga", "6g", 0.8103, 0, 0], ["Ge", "4f", "1/3", "2/3", 0.008], ["O", "2c", "1/3", "2/3", 0.25], ["O", "6g", 0.177, 0, 0], ["O", "12i", 0.1599, 0.5043, 0.536], ["S", "6h", 0.0183, 0.6925, 0.25]], "relaxed_in": "r²SCAN", "starting_structure": "a measured one, from a paper's table"}, "values": {"band_gap_by_r²SCANh_in_eV": 4.48}, "notes_on_the_results": {"notes": ["Band gap (r²SCANh): 4.48 eV. Whether it is direct is left open, since the calculated cell is nearly 2 copies of a smaller one, whose bands it folds together. r²SCAN's own gap is 3.73 eV."]}, "run_times": {"this_calculation": ["r²SCANh single point with band energies (42 atoms, 12 k-points, bands at 4 k-points): 8.4 min on 16 vCPUs (Intel Xeon)."]}}